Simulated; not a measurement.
{"formula": "Hf2MnRu", "space_group": "P4/mmm", "property": "optical response and colour of a metal", "method": {"name": "r²SCAN", "program": "dft", "known_error": "In our tests on 21 metals, its reflectance near 633 nm missed the measured one by 4 percentage points in the median, but by 19 to 28 in copper, TiN and AuAl₂, and in an earlier test by 38 in VN."}, "notes": ["The spectrum is that of independent particles, without local fields or spin–orbit coupling. The free electrons' damping isn't calculated, but taken as 0.1 eV. The transitions between bands are smeared by 0.1 eV, and their lifetimes, which would smooth peaks and dips, are left out.", "A reflectance is a flat surface's at normal incidence, and the colour is that of its mirror reflection in daylight. They and ε are means over polarisations. The film is free-standing and has that mean ε, and the sunlight is AM1.5G. The sphere is far smaller than the wavelength, and a value for a range is a mean over photon energy.", "These are the figures of the magnetic order that is given, and can change much with that order. The plasma energy and colour can be far off if the moments are false.", "The lowest plasmon is taken as the first energy at which ε₁ rises through zero with an ε₂ under 2, or under 5 if that zero is sharp. The strongest peak of energy loss can lie far higher. Over 8 eV ε₁ often grazes zero, so the plasmon can be many eV wide, and another zero could have counted. Its energy hasn't been tested against measurement.", "The remaining notes are on the crystal's structure and ground state.", "r²SCAN can give a metal moments that are too large, or that the real one lacks, and can choose the wrong order."], "caution": "The crystal's structure or ground state is in some doubt; see the notes after the results.", "values": {"unscreened_plasma_energy_of_free_electrons_eV": 4.77, "least_unscreened_plasma_energy_over_polarisations_eV": 4.7, "polarisation_of_plasmon_and_onset": "none, as they are those of the mean ε", "lowest_plasmon_eV": 16.54, "interband_onset_eV": null, "reflectance_percent": {"450 nm": 47, "550 nm": 46, "633 nm": 48, "650 nm": 48}, "permittivity_at_633_nm": {"ε1": 2.6, "ε2": 16}, "interband_ε2": {"0.5 eV": 44, "0.75 eV": 39, "1 eV": 25, "1.25 eV": 23, "1.5 eV": 18, "2 eV": 16, "3 eV": 15, "5 eV": 13}, "colour_CIELAB": {"L*": 74, "a*": 1, "b*": 0, "C*": 1}, "sunlight_absorbed_by_an_opaque_piece_percent": 45, "daylight_through_a_10_nm_film_percent": 28, "width_of_hyperbolic_range_eV": 0.0, "absorption_of_a_small_sphere_in_water_um2_per_um3": {"400 to 700 nm": 13, "700 to 1350 nm": 6.6}, "mean_interband_ε2_from_800_to_2500_nm": 29}, "structure": {"cell": {"a": 3.208, "c": 6.642}, "sites": [["Hf", "2g", 0, 0, 0.2557], ["Mn", "1c", 0.5, 0.5, 0], ["Ru", "1d", 0.5, 0.5, 0.5]], "relaxed_in": "r²SCAN", "starting_structure": "a calculated one from the Alexandria database"}, "ground_state": {"method": "r²SCAN", "program": "dft", "energy_above_hull_meV_per_atom": 79, "magnetic_order": "ferromagnetic", "kind_of_order_is_decided_in_this_method": false}, "notes_on_the_results": {"notes": ["The free electrons' plasma energy is 4.77 eV (4.7 across c and 4.9 along c). The mean ε₁ first rises through zero at 1.52 eV, but with an ε₂ of 18 that is too damped to count as a plasmon. The lowest zero that is sharp, or has little loss, is the plasmon at 16.54 eV.", "The mean ε₂ of the transitions between bands is already over 1 at 0.3 eV, the lowest energy that is looked at, so no onset is given. A clear window, in which it stays under 1 just above the plasmon, is looked for only where the plasmon lies under 5 eV.", "At 633 nm, by axis, ε is 1.2 + 18i across c and 5.3 + 12i along c. Depending on the polarisation, it reflects 51% across c and 40% along c, a contrast of 11 points.", "The absorption of a small sphere of it in water has no strong, clear peak between 0.5 and 5 eV, but rises to 42 μm² per μm³ by 5 eV. The sphere's plasmon needs ε₁ near −3.5 and a small ε₂.", "From 4.44 eV to 4.65 eV, ε₁ is negative for one polarisation and positive for another, and that is the widest of several such stretches. But to count as hyperbolic it has to be larger in size than ε₂ in both, and no such range is 0.05 eV wide. Within that stretch it comes nearest at 4.55 eV, where ε is −0.90 + 15i across c and 0.95 + 15i along c.", "The remaining notes are on the crystal's structure and ground state.", "The magnetic order is undecided, since the lowest states are too close to rank with confidence."]}, "run_times": {"this_property": ["r²SCAN single point with independent-particle optics (4 atoms, 3,072 k-points, 1,536-point k-mesh for the optics, 85 bands, k·p interpolation between the k-points, spin-polarised): 3.0 min on 4 vCPUs (AMD EPYC)."]}}